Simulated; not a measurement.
{"formula": "Tm5Ir2", "space_group": "C2/c", "property": "relaxed structure and formation energy", "method": {"name": "r²SCAN", "program": "our DFT code", "known_error": "On compounds of trivalent lanthanides with 4f in the core in our tests, it missed measured volumes by 1.5% and five formation enthalpies by 0.1 eV per atom on average. Its competing phases and elements may have used one too. Put on one zero, their energies agreed within 0.13 meV per atom in nine of ten, but about one magnetic run in fifty ended in another state."}, "notes": ["A learned potential took the relaxation's first steps, and DFT finished it. No distortion of lower symmetry was looked for, except any that an order of spins or orbitals brings, so the crystal may be unstable against one.", "The values with spin–orbit coupling rest on a further run, with no atom moved. All the others leave it out. The coupling's change in the states at the Fermi level is from a coarse mesh of k-points, which in our tests left it up to 0.06 per eV per atom off.", "The hull is built from a list of measured and predicted phases of these elements, in the same method. Most of those were relaxed by a learned potential and then loosely by DFT, which in a few left the potential's cell as it was.", "The states at the Fermi level are averaged over about 0.1 eV.", "A label such as Tm1 counts that element's sites, in the structure's order.", "Our list of phases has no other structure of this formula, so none was compared.", "Tm is calculated as trivalent, with its 4f electrons held in the core, so their moment and levels are left out. Its PAW file is pslibrary's, regenerated with an added f projector that was set by agreement with VASP.", "Its values with spin–orbit coupling are our DFT code's without it, plus the changes that VASP finds in r²SCAN, since our DFT code can't add it with our PAW files that hold 4f electrons in the core."], "structure": {"cell": {"a": 15.308, "b": 6.412, "c": 7.083, "beta": 96.87}, "sites": [["Tm", "4e", 0, 0.0698, 0.25], ["Tm", "8f", 0.0913, 0.3793, 0.918], ["Tm", "8f", 0.2205, 0.0648, 0.3191], ["Ir", "8f", 0.109, 0.2191, 0.572]], "relaxed_in": "r²SCAN", "before_relaxation": {"source": "a calculated one from the Materials Project", "space_group": "C2/c", "cell": {"a": 15.407, "b": 6.445, "c": 7.166, "beta": 96.97}, "sites": [["Tm", "4e", 0, 0.0733, 0.25], ["Tm", "8f", 0.0907, 0.379, 0.9192], ["Tm", "8f", 0.2216, 0.0675, 0.3187], ["Ir", "8f", 0.1091, 0.219, 0.5731]]}}, "values": {"formation_energy_eV_per_atom": -0.785, "energy_above_hull_meV_per_atom": 0, "band_gap_eV": 0.0, "states_at_fermi_level_per_eV_per_atom": 0.79, "unenhanced_sommerfeld_coefficient_mJ_per_K2_per_mol_of_atoms": 1.87, "density_g_per_cm3": 11.83, "volume_Å3_per_atom": 24.65, "magnetic_order_without_4f_moments": "none", "formation_energy_with_spin_orbit_eV_per_atom": -0.794, "band_gap_with_spin_orbit_eV": 0.0, "states_at_fermi_level_with_spin_orbit_per_eV_per_atom": 0.74, "dimensions_of_bonding": 3, "is_polar": false, "nearest_neighbours_Å": {"Tm–Ir": 2.7}, "neighbours": {"Tm1": "4 Ir (2 at 2.83 and 2 at 2.88 Å) and 8 Tm at 3.35 to 3.65 Å", "Tm2": "3 Ir (1 at 2.70, 1 at 2.80 and 1 at 3.24 Å, the nearest two 134° apart) and 7 Tm at 3.36 to 3.58 Å", "Tm3": "3 Ir (1 at 2.80, 1 at 2.93 and 1 at 2.98 Å) and 9 Tm at 3.35 to 3.64 Å", "Ir": "8 Tm at 2.70 to 3.24 Å"}, "lowest_mixture_of_other_formulas": [{"formula": "Tm3Ir", "space_group": "Pnma", "share_of_atoms": 0.714, "formation_energy_eV_per_atom": -0.689, "structure_is_from": "the Materials Project"}, {"formula": "Tm5Ir3", "space_group": "P4/ncc", "share_of_atoms": 0.286, "formation_energy_eV_per_atom": -0.966, "structure_is_from": "the Materials Project"}], "energy_above_that_mixture_meV_per_atom": -17}, "notes_on_the_results": {"notes": ["The formation energy is relative to hcp Tm (with weak ferromagnetic 5d moments in r²SCAN; another order or stacking of that metal may lie slightly lower) and fcc Ir.", "The relaxed crystal is itself among the listed phases, one from the Materials Project, and the Materials Project or the COD lists a sample in its space group.", "Formation energies here have false steps from one lanthanide to the next. The energy above the hull mostly cancels these steps. These calculations overstate the lanthanides' contraction. In our r²SCAN tests against measured cells, insulators' volumes were typically 2% too large with Pr or Nd and 1 to 2% too small with Dy to Tm, against 0.5% too large with Y, La or Lu.", "No lower state came from starting with parallel or opposed spins.", "In r²SCAN the crystal came out without moments, but a metal with much Tm can have a lower state with weak 5d moments, as the element has. Its formation energy, and any height above the hull, would then be slightly too high."]}, "run_times": {"relaxation_and_ground_state": ["The learned potential PET-OMat, first guess at the structure, which DFT may not use (14 atoms): 13 s on 4 vCPUs (AMD EPYC).", "Our DFT code, r²SCAN single point, 2 runs (14 atoms): 22 s (100 k-points, light settings) and 36 s (30 k-points, spin-polarised) on 4 vCPUs (AMD EPYC).", "Our DFT code, r²SCAN single point, 11 runs (14 atoms): from 14 s to 42 s (both of those: 100 k-points, spin-polarised, light settings) on 16 vCPUs (AMD EPYC), summing to 4.2 min.", "Our DFT code, r²SCAN relaxation (14 atoms, 120 k-points, 7 steps): 33 s on 16 vCPUs (AMD EPYC).", "Our DFT code, r²SCAN single point with band energies (14 atoms, 144 k-points, bands at 198 k-points): 30 s on 16 vCPUs (AMD EPYC)."]}}